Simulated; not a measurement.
{"material": "amorphous Ge₂₆Te₆₇Se₇", "nominal_atomic_percent": {"Ge": 26.0, "Se": 7.0, "Te": 67.0}, "how_its_cells_were_made": "A learned potential (a NEP) cooled 6 melts of about 100 atoms (starting temperature 1200 K) at 0.7 K/ps, under 0.3 GPa, and another, PET-MAD, annealed them. VASP, in r²SCAN+rVV10 without spin, then relaxed each glass's atoms and volume at 0 K. The melts were cooled under a load, which was chosen to bring six trial glasses near their measured densities. So fast a quench leaves more disorder than a real glass has, and the composition may really crystallise or unmix.", "cell": "Number 3 of 6. One cell's values scatter about the glass's.", "atoms_in_the_cell": {"Ge": 26, "Se": 7, "Te": 67}, "structure": {"method": "A learned potential's quench, last relaxed in r²SCAN+rVV10 by our DFT code.", "cubic_cell_side_angstrom": 15.035, "positions_angstrom": {"Ge": [[5.92, 8.2, 14.75], [0.76, 7.86, 3.93], [12.15, 0.25, 11.89], [14.34, 1.36, 6.94], [4.39, 6.54, 9.44], [7.44, 4.96, 10.47], [7.42, 9.5, 2.8], [2.68, 3.55, 13.28], [6.21, 1.49, 0.85], [9.87, 4.49, 4.4], [3.93, 4.02, 1.93], [5.16, 13.0, 14.16], [1.84, 1.64, 9.73], [0.04, 13.98, 11.76], [9.43, 0.76, 4.97], [3.08, 10.41, 2.46], [5.17, 9.68, 11.71], [8.17, 1.47, 12.62], [1.37, 2.72, 4.1], [12.44, 7.61, 5.44], [1.67, 8.87, 10.64], [12.98, 0.47, 3.57], [7.69, 3.74, 3.43], [13.67, 9.54, 8.59], [0.05, 11.85, 0.36], [7.87, 12.33, 5.01]], "Se": [[5.42, 5.81, 11.45], [10.67, 0.21, 2.98], [0.46, 10.03, 4.91], [1.64, 14.31, 10.01], [7.13, 9.24, 12.92], [9.21, 13.81, 6.34], [14.3, 1.04, 12.58]], "Te": [[14.34, 9.32, 0.21], [8.5, 4.18, 12.67], [0.61, 5.09, 13.02], [7.02, 12.4, 9.66], [4.85, 12.31, 11.41], [1.92, 8.24, 1.5], [7.82, 13.01, 14.29], [5.41, 8.96, 9.19], [8.63, 3.18, 1.06], [1.75, 12.65, 2.19], [11.12, 4.32, 2.12], [13.63, 6.5, 3.39], [11.59, 6.76, 13.05], [11.46, 1.65, 9.75], [0.07, 11.67, 8.13], [1.44, 4.65, 2.17], [1.26, 4.53, 6.18], [5.69, 5.41, 3.42], [3.14, 9.95, 5.02], [7.83, 10.35, 6.71], [10.13, 9.76, 10.7], [6.88, 3.15, 8.67], [1.54, 12.57, 13.33], [10.68, 5.03, 9.07], [1.33, 14.91, 6.14], [5.5, 10.59, 1.27], [12.49, 14.63, 7.41], [13.8, 13.51, 5.1], [9.89, 6.92, 5.32], [3.19, 1.79, 7.39], [6.48, 8.59, 5.08], [13.7, 2.78, 4.69], [10.49, 0.71, 13.82], [4.06, 1.5, 2.48], [8.34, 7.57, 1.22], [14.15, 7.21, 7.43], [5.47, 13.18, 4.34], [4.75, 4.58, 14.58], [12.79, 12.85, 11.16], [9.28, 11.27, 3.08], [7.31, 14.22, 1.69], [9.39, 12.36, 11.13], [11.71, 10.39, 14.35], [14.35, 0.4, 1.41], [14.63, 2.86, 9.07], [1.81, 6.41, 9.79], [12.84, 13.11, 0.56], [5.25, 5.19, 7.41], [3.63, 3.17, 10.86], [11.17, 10.13, 8.05], [6.96, 1.45, 4.44], [8.75, 0.92, 10.05], [14.22, 9.33, 11.2], [2.3, 1.08, 14.07], [10.99, 8.58, 1.33], [12.44, 10.14, 5.12], [11.69, 4.03, 13.59], [4.37, 12.76, 6.88], [2.48, 10.42, 8.64], [8.62, 6.83, 9.1], [5.21, 15.02, 8.24], [10.45, 2.77, 6.31], [2.7, 6.73, 5.33], [14.09, 4.05, 0.02], [3.09, 8.78, 12.94], [5.05, 0.69, 13.5], [12.53, 6.57, 10.44]]}}, "density": {"method": "The volume that VASP's r²SCAN+rVV10 gave after the learned potential's quench.", "known_error": "It was about 4% under the measured density in 32 chalcogenide glasses and films.", "g_per_cm3": 5.37}, "thermal_conductivity": {"method": "Calculated by the harmonic theory of Allen and Feldman, in r²SCAN+rVV10 without spin, by our plane-wave PAW DFT code. That relaxed the cell's atoms again at its volume, to 0.003 eV/Å, and found its force constants by perturbation theory, at 300 eV and Γ. They were interpolated to 4×4×4 wavevectors, with the long-ranged forces of the Born charges. A mode's diffusivity sums its couplings to the others by the heat flux, and we gave that sum's delta function a Gaussian's standard deviation of 0.28 meV, which is four spacings of the lower half of the modes. The modes have Bose–Einstein statistics, and the structure is frozen at every temperature. Anharmonicity, the long free paths of sound waves, any electrons' heat and a film's interfaces are left out.", "known_error": "It usually reads low, and it failed its check on changes. For about 35 chalcogenide glasses and films at room temperature, it gave a median of about 0.75 of the measured value, and 0.6 to 1.15 for eight in ten. Most bulk selenides read about 0.7, as did Ge₂Sb₂Te₅, the best-measured film, while one laboratory's films and two Te-rich glasses mostly read high. It followed the changes among bulk Ge–Ga–Se glasses, but among like tellurides it did worse than assuming none. Other temperatures are unchecked, and many such glasses soften or crystallise below 600 K.", "at_300_k_w_per_m_k": 0.125, "along_x_y_and_z_at_300_k_w_per_m_k": [0.148, 0.113, 0.114], "by_temperature_w_per_m_k": {"100 K": 0.118, "150 K": 0.122, "200 K": 0.124, "250 K": 0.124, "300 K": 0.125, "400 K": 0.125, "500 K": 0.126, "600 K": 0.126}}, "dielectric_response": {"method": "Perturbation theory in r²SCAN+rVV10 by our DFT code, on one shifted k-point, with the ions' part from the harmonic modes at Γ. One soft mode can dominate that part in a cell.", "known_error": "These weren't checked against measurements, and defect levels in a quenched cell's gap can inflate them. In 99 chalcogenide cells the electronic constant was a median 6% above that of a method in VASP, and the static one 9%. In this cell, the program warned that the k-points may be too few for this response.", "electronic_dielectric_constant": 16.0, "static_dielectric_constant": 26.5, "mean_born_charges_e": {"Ge": 2.09, "Se": -1.44, "Te": -0.66}}, "run_times": ["r²SCAN+rVV10 relaxation, perturbation theory with a field and Allen–Feldman sums in our DFT code (100 atoms): 2,608 s on 16 vCPUs (AMD EPYC)."]}